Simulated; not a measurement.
{"formula": "Rb3TcN3", "space_group": "P2_1/c", "property": "spin–orbit splittings at the band edges", "method": {"name": "r²SCAN with spin–orbit coupling", "program": "dft", "known_error": "In our tests on 11 semiconductors with no atom heavier than tellurium, r²SCAN's split-off energies were typically 5% under the measured ones (in Carrier and Wei, arXiv:cond-mat/0403409), while its gaps are usually too narrow, and its spin splittings have had only one test against measurement (Sakano et al., arXiv:1205.3005)."}, "notes": ["The bands, and so the gap, were made self-consistent with spin–orbit coupling, with no atom moved.", "The crystal has an inversion, which with time reversal keeps every level twofold, so no band's spins are split.", "Coordinates of k are in the reciprocal axes of the conventional cell.", "The remaining notes are on the crystal's structure and ground state.", "The gap in r²SCAN is typically 20 to 30% too narrow, by our tests."], "values": {"r²SCAN_gap_without_the_coupling_eV": 1.45, "r²SCAN_gap_with_the_coupling_eV": 1.45, "valence_top_at": "near k = (0.5, 0.25, 0)", "conduction_bottom_at": "Γ", "valence_spin_splitting_meV": 0, "valence_spin_splitting_coefficient_α_eV_Å": 0, "conduction_spin_splitting_meV": 0, "conduction_spin_splitting_coefficient_α_eV_Å": 0}, "structure": {"cell": {"a": 7.728, "b": 7.002, "c": 11.308, "beta": 95.41}, "sites": [["Rb", "4e", 0.0366, 0.094, 0.1561], ["Rb", "4e", 0.3652, 0.1806, 0.9306], ["Rb", "4e", 0.3631, 0.6798, 0.8065], ["Tc", "4e", 0.1469, 0.5679, 0.0606], ["N", "4e", 0.1007, 0.0637, 0.4077], ["N", "4e", 0.233, 0.6998, 0.5403], ["N", "4e", 0.2767, 0.0674, 0.6676]], "relaxed_in": "r²SCAN", "starting_structure": "a calculated one from the Alexandria database"}, "ground_state": {"method": "r²SCAN", "program": "dft", "energy_above_hull_meV_per_atom": 0, "magnetic_order": "none"}, "notes_on_the_results": {"notes": ["Without the coupling, neither edge is a threefold level that lies clear of the other bands, so no split-off energy is given."]}, "run_times": {"this_property": ["r²SCAN+SOC single point with band energies (28 atoms, 18 k-points, with a search for the band edges over many further k-points): 37 s on 16 vCPUs (Intel Xeon)."]}}